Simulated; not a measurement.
{"formula": "Ti6CoNi5", "space_group": "C2/m", "property": "magnetic ground state among collinear orders", "method": {"name": "r²SCAN", "program": "dft", "known_error": "On metals of V to Ni other than oxides and halides in our tests, it told rightly whether a magnet has a net moment or is an antiferromagnet in 82 of 96, made strong magnets' net moments 14% too large on average, and gave moments to 13 of 22 that have no magnetic order. Its competing phases and elements may have used any of our builds. Put on one zero, their energies agreed within 0.13 meV per atom in nine of ten, but about one magnetic run in fifty ended in another state."}, "notes": ["The moments are spins alone, and a site's is that within a sphere whose radius is about 0.4 of its atom's shortest bond.", "A label such as Ti1 counts that element's sites, in the structure's order.", "The polarisation is averaged over about 0.1 eV.", "Moments that are too large can reverse the polarisation's sign, as they do in iron.", "r²SCAN puts the magnetic metals Cr, Fe and Co too low in energy beside many of their compounds, so one that has been made can seem unstable, most of all where that element is among its competing phases.", "In our tests r²SCAN made most magnetic metals' net moments too large, a few by over half. A weak moment can be several times too large, and even a large one may not be real."], "caution": "Some of these results are doubtful; see the notes after them.", "values": {"magnetic_order": "ferrimagnetic", "kind_of_order_is_decided_in_this_method": false, "net_moment_μB_per_formula_unit": 1.91, "magnetisation_T": 0.14, "site_moments_μB": {"Ti1": 0.08, "Ti2": 0.68, "Ti3": 0.28, "Co": -1.42, "Ni1": 0.49, "Ni2": -0.09, "Ni3": 0.09}, "spin_polarisation_at_fermi_level_percent": 9, "list_of_orders": [{"order": "spins opposed in all of the Co–Ti2 pairs at 2.69 Å, none of the Ti2–Ti2 pairs at 2.70 Å and none of the Co–Ti2 pairs at 5.24 Å", "energy_meV_per_magnetic_atom": -41}, {"order": "the ground state's order (spins opposed in all of the Co–Ti2 pairs at 2.69 Å, none of the Ti2–Ti2 pairs at 2.70 Å and all of the Co–Ti2 pairs at 5.24 Å)", "energy_meV_per_magnetic_atom": -37}, {"order": "spins opposed in none of the Co–Ti2 pairs at 2.69 Å, none of the Ti2–Ti2 pairs at 2.70 Å and all of the Co–Ti2 pairs at 5.24 Å", "energy_meV_per_magnetic_atom": -16.6}, {"order": "parallel spins on Ti2 and Co with Ni1 opposed", "energy_meV_per_magnetic_atom": 0}]}, "structure": {"cell": {"a": 13.745, "b": 4.147, "c": 6.368, "beta": 117.89}, "sites": [["Ti", "4i", 0.1601, 0, 0.9117], ["Ti", "4i", 0.178, 0, 0.4286], ["Ti", "4i", 0.4816, 0, 0.734], ["Co", "2a", 0, 0, 0], ["Ni", "2c", 0, 0, 0.5], ["Ni", "4i", 0.3356, 0, 0.8755], ["Ni", "4i", 0.337, 0, 0.2973]], "relaxed_in": "r²SCAN", "starting_structure": "a calculated one from the Alexandria database"}, "ground_state": {"method": "r²SCAN", "program": "dft", "energy_above_hull_meV_per_atom": 43}, "notes_on_the_results": {"notes": ["By their coarse meshes of k-points, the list's energies can be several meV off.", "The magnetic order is undecided, since the lowest states are too close to rank with confidence. One of them has opposed spins and no net moment, and the values are for another.", "This is the lowest state found from 15 collinear starts. The list's distances and energies, per Co, are from rougher runs with fewer k-points, on the structure relaxed from parallel spins. With the two compared states relaxed and with the full k-points, this state lies 48 meV per Co below the state whose large Ti and Co spins are parallel. The order that is lowest in the list ends 2.3 meV per Co above this one. The list leaves out further states, from +75 up."]}}